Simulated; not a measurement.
{"formula": "ZnMn2O8", "space_group": "P-3", "property": "orbital make-up of the electronic states", "method": {"name": "r²SCAN+rVV10, with Löwdin's projections of the states", "program": "our DFT code", "known_error": "In our tests on 61 crystals, our DFT code and VASP agreed within 0.05 eV on a centre and 1 point on a share nine times in ten, but another choice of orbitals often changes a share by 10 to 60% of itself, and typically moves a centre by 0.1 eV, or by 0.3 for an early metal's d and 0.7 for a metal's p."}, "notes": ["Our DFT code projects the states on free atoms' orbitals, made orthogonal by Löwdin's method, and our own script averages over energy, so counts and shares are approximate.", "A shell's centre is the mean energy of the middle 80% of its filled states, over all its element's atoms, and its marks are the means around their 10% and 90% points. Its count includes its share of the bonds, so a formally empty shell has one too.", "What a shell has below the lowest energy that is counted, as in the 2s bands of N, O and F, is left out, so its count can be short.", "In our tests against measurement (in arXiv:1505.05245 and arXiv:2007.11150), r²SCAN put the d states of Zn and Cd 1.6 to 3.2 eV too high.", "Energies are from the valence-band top, and states are counted down to −12 eV, or −17 for Zn 3d. A shell may have gaps between its marks, so its centre is a mean and needn't be a level. Weight in a distant band can pull a mark far out, and the centre too.", "The shares of the highest filled and the lowest empty state are means over any states that are degenerate with them. Those within 0.3 eV can differ, since a flatter band nearby can outweigh that state.", "The rest of the states lies in shells that aren't named, such as most elements' outer s, or in no orbital, as between the atoms. Most metals' empty p shells aren't projected on, so their neighbours' counts and shares take in part of that weight.", "The remaining notes are on the crystal's structure and ground state.", "The gap of an oxide of Zn, Cd, In or tetravalent Sn in r²SCAN+rVV10 is often half the real one."], "structure": {"cell": {"a": 4.976, "c": 6.825}, "sites": [["Zn", "1a", 0, 0, 0], ["Mn", "2d", "1/3", "2/3", 0.2538], ["O", "2d", "1/3", "2/3", 0.4828], ["O", "6g", 0.0425, 0.3495, 0.1747]], "relaxed_in": "r²SCAN+rVV10", "starting_structure": "a guess, made by putting other elements into another crystal's structure, and relaxing or resizing it with learned potentials"}, "values": {"filled_shells": {"Zn 3d": {"electrons_per_atom": 9.8, "centre_eV": -4.25, "lower_mark_eV": -5.5, "upper_mark_eV": -1.9}, "Mn 3d": {"electrons_per_atom": 4.7, "centre_eV": -4.23, "lower_mark_eV": -5.4, "upper_mark_eV": -2.8}, "O 2p": {"electrons_per_atom": 4.6, "centre_eV": -2.24, "lower_mark_eV": -5.0, "upper_mark_eV": -0.3}}, "shares_within_0.3_eV_of_the_valence_band_top_percent": {"O 2p": 92, "Zn 3d": 6, "Mn 3d": 1, "the rest": 1}, "shares_within_0.3_eV_of_the_conduction_band_bottom_percent": {"Mn 3d": 51, "O 2p": 44, "the rest": 5}, "shares_of_the_highest_filled_state_percent": {"O 2p": 87, "Zn 3d": 12, "Mn 3d": 1, "the rest": 1}, "shares_of_the_lowest_empty_state_percent": {"Mn 3d": 53, "O 2p": 41, "the rest": 6}}, "ground_state": {"method": "r²SCAN+rVV10", "program": "our DFT code", "energy_above_hull_meV_per_atom": 240, "magnetic_order": "none"}, "run_times": {"this_property": ["Our DFT code, r²SCAN+rVV10 single point with density of states (11 atoms, 144 k-points, 1,352-point k-mesh for the density of states): 13 s on 16 vCPUs (AMD EPYC)."]}}